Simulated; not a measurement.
{"layers_of": "SiH", "formula": "SiH", "series": "Only the coverage changes.", "face": "hexagonal MoSi₂(10-11)", "about": "Part of a network of reactions for the thermal atomic layer deposition of MoSi2 on itself. The slab was cut from the crystal at rev-vdW-DF2's lattice (a = 4.612, c = 6.600 Å), and is 6.8 Å thick, with its lowest 45% of atoms held and Si outermost. In rev-vdW-DF2 it had the lowest surface energy, by only 0.7%, of 24 endings of 6 low-index faces that aren't polar, each in its smallest cell, at chemical potentials midway between those of the film's equilibria with its two neighbouring solids. In rev-vdW-DF2's tests of this slab with Cl, CO and an adatom, a finer k-mesh than the energies' moved an energy of adsorption by up to 0.02 eV (1.5%), a wider cell (where the site was the same) by 0.02 eV (1.3%), and more held layers by 0.03 eV (2.0%), where the percentages are of those energies' mean size. The solid MoSi2 of a cycle's reactions is the usual form, against which this one's static energy is +0.028 eV an atom in rev-vdW-DF2. The film is taken to be this form of the crystal, though it may grow in another, or be amorphous.", "method": "Plane-wave PAW DFT in our DFT code. rev-vdW-DF2 made the structures and vibrations, from starts that learned potentials proposed, and r²SCAN+rVV10, optB88-vdW and RPBE are single points on those structures. optB88-vdW is close kin to rev-vdW-DF2, so their agreement shows little. RPBE has no dispersion, so it binds large fragments too weakly, to the slab and to each other. A star marks what is adsorbed. Energies are electronic, with no zero-point energy unless they say so. PET-MAD ran with D3 dispersion. The slab is Mo18Si42, with its lowest 27 atoms held, in a cell of 1.07 nm² by 25 Å, with a dipole correction. Its k-mesh is 2×2 shifted for structures and 3×3 for energies, which are extrapolated from a Gaussian smearing of 0.2 eV. Each energy had a search for lower electronic states. rev-vdW-DF2's also tested for a magnet, and the other methods have spin only where it found one. Each layer is the lowest that was found with every copy whole and touching the slab, and with no atom of the slab over about 1.8 Å from its site. It has to repeat with the cell, so an order that doesn't fit is missed. Copies may not come within bonding distance, of about 1.25 single bonds, except by metal, Si or B atoms, or as bare P. Nothing here tests a layer against breaking up, or against a compound of the film.", "known_errors": ["Against 9 binding energies of H, O and small molecules on Ru, Rh and Ir, derived from measurements, the mean absolute error was 0.33 eV (29% of the mean size) in rev-vdW-DF2, 0.49 (43%) in r²SCAN+rVV10, 0.33 (29%) in optB88-vdW and 0.29 (25%) in RPBE. In rev-vdW-DF2, all of them were too strong. RPBE's error is mostly that of NH₃ and two alkanes, which it binds too weakly or not at all. In rev-vdW-DF2, 7 differences between them of over 0.2 eV (0.61 on average) were 25% off, and 100% had the right sign. So rev-vdW-DF2 missed our pass mark (0.2 eV and 25%, with differences under 50% off and 85% right in sign). Trends between faces are barely tested. No measured case had a halogen, a precursor or a large ligand, or was on Mo or a compound.", "Against the 7 densest layers seen in vacuum on Ru and Rh, the mean absolute error was 0.10 of a layer (17% of the mean size) in rev-vdW-DF2, 0.14 (23%) in r²SCAN+rVV10, 0.10 (17%) in optB88-vdW and 0.08 (14%) in RPBE. Ours end where one more molecule binds by under 30 kT, partly at assumed temperatures, and Cl's and Br's were 56% and 31% too dense in rev-vdW-DF2, though slow sticking may limit the measured ones. Against 2 measured falls of binding with coverage on Ru, the mean absolute error was 0.18 eV (41% of the mean size) in rev-vdW-DF2, 0.15 (34%) in r²SCAN+rVV10, 0.18 (40%) in optB88-vdW and 0.07 (16%) in RPBE. So rev-vdW-DF2 met our pass mark (20% in the layers, and 0.2 eV and 50% in the falls). No measured case was of a large ligand, or on Mo or a compound.", "For 42 random fragments and faces, a search twice as long from another seed differed by 0.010 eV a copy on average over 216 counts (4% of their mean change with coverage), and 0.24 at worst, where no atom of the slab had moved by over 0.8 Å. Where one had, it was 0.037 eV a copy on average over 69 counts (11% of their mean change with coverage), and 0.23 at worst.", "In 54 random cases with no spin in the narrower cells, VASP's r²SCAN+rVV10 gave the changes in a copy's mean energy with coverage within 0.011 eV of this program's on average (2.4% of their mean size), and 0.05 eV at worst."], "search": "At each count the learned potential PET-MAD began 64 to 112 relaxations, of ordered and random arrangements and of changes to the lowest. Another learned potential also ranked the lowest, with short anneals. DFT relaxed up to 4 of each count, and a lower one may exist.", "reaction": "SiH4(g) → SiH* + 1.5 H2(g)", "how_to_read": "A further copy's energy is the mean for those added since the row before. Structures have z from the clean slab's highest atom. Distances between copies leave out H. Only the last listed copy vibrates, with everything else still, and it needn't be a typical one.", "clean_face_in_rev-vdW-DF2": {"sides_Å": [[10.36, 0.0], [-1.12, 10.3]], "repeats_of_its_smallest_cell": 3, "work_function_eV": 5.07, "highest_atoms_Å": "Si 7.35 4.27 -2.24; Si 4.27 0.84 -2.24; Si 0.07 7.71 -2.24; Mo 5.42 5.99 -2.35; Mo 2.34 2.56 -2.35; Mo 8.50 9.43 -2.35; Mo 9.78 3.63 -1.65; Mo 6.70 0.19 -1.65; Mo 2.50 7.06 -1.65; Mo 5.26 3.06 -1.21; Mo 1.06 9.92 -1.21; Mo 8.34 6.49 -1.21; Si 0.32 1.28 -1.00; Si 6.47 8.15 -1.00; Si 3.40 4.71 -1.00; Si 7.66 2.41 -0.60; Si 3.46 9.27 -0.60; Si 0.38 5.84 -0.60; Si 1.50 3.45 0.00; Si 8.78 0.02 0.00; Si 4.57 6.89 0.00; Si 6.31 5.17 0.00; Si 3.23 1.74 0.00; Si 9.38 8.61 0.00"}, "layers": [{"copies": 1, "per_nm²": 0.9, "each_further_copy_eV": {"rev-vdW-DF2": -0.89, "r²SCAN+rVV10": -0.91, "optB88-vdW": -0.71, "RPBE": -0.58, "range": "0.33 eV, 43% of their mean size (0.20 eV without RPBE)", "signs": "agree"}, "in_rev-vdW-DF2": {"copies_by_their_bonds": {"Si to 2 Mo and 3 Si": 1}, "bonds_to_the_slab_Å": {"Si–Mo": "2.59 to 2.61", "Si–Si": "2.44 to 2.88"}, "mean_bader_charge_e": -0.02, "work_function_eV": 4.95, "largest_move_of_a_slab_atom_Å": 0.23, "the_last_copy's_wavenumbers_cm-1": "184 193 287 497 565 2095", "structure_Å": "Si 5.47 0.98 0.45; H 5.96 0.96 1.87"}}, {"copies": 4, "per_nm²": 3.7, "each_further_copy_eV": {"rev-vdW-DF2": -0.76, "r²SCAN+rVV10": -0.83, "optB88-vdW": -0.57, "RPBE": -0.43, "range": "0.40 eV, 62% of their mean size (0.26 eV without RPBE)", "signs": "agree"}, "mean_of_all_copies_eV": {"rev-vdW-DF2": -0.79, "r²SCAN+rVV10": -0.85, "optB88-vdW": -0.61, "RPBE": -0.47}, "in_rev-vdW-DF2": {"copies_by_their_bonds": {"Si to 2 Mo and 3 Si": 2, "Si to 1 Mo and 2 Si": 1, "Si to 2 Mo and 2 Si": 1}, "bonds_to_the_slab_Å": {"Si–Mo": "2.54 to 2.62", "Si–Si": "2.32 to 2.75"}, "to_the_nearest_other_copy_Å": "2.53 to 4.47", "contacts_of_bonding_length_between_copies": {"Si–Si": 2}, "mean_bader_charge_e": -0.03, "work_function_eV": 4.62, "largest_move_of_a_slab_atom_Å": 0.58, "the_last_copy_is_bonded": "Si to 2 Mo and 2 Si", "the_last_copy's_wavenumbers_cm-1": "173 260 322 490 638 2083", "structure_Å": "Si 5.50 1.04 0.47; H 6.07 1.07 1.86; Si 1.43 7.98 0.49; H 2.05 8.10 1.85; Si 9.52 6.99 1.02; H 9.37 6.70 2.48; Si 8.55 4.31 0.46; H 9.11 4.26 1.85"}}, {"copies": 6, "per_nm²": 5.6, "each_further_copy_eV": {"rev-vdW-DF2": -0.29, "r²SCAN+rVV10": -0.44, "optB88-vdW": -0.11, "RPBE": -0.01, "range": "0.43 eV, 202% of their mean size (0.33 eV without RPBE)", "signs": "too near zero to tell"}, "mean_of_all_copies_eV": {"rev-vdW-DF2": -0.62, "r²SCAN+rVV10": -0.71, "optB88-vdW": -0.44, "RPBE": -0.32}, "in_rev-vdW-DF2": {"copies_by_their_bonds": {"Si to 2 Mo and 3 Si": 3, "Si to 1 Mo and 3 Si": 3}, "bonds_to_the_slab_Å": {"Si–Mo": "2.53 to 2.90", "Si–Si": "2.26 to 2.68"}, "to_the_nearest_other_copy_Å": "4.04", "mean_bader_charge_e": -0.06, "work_function_eV": 4.25, "largest_move_of_a_slab_atom_Å": 0.36, "the_last_copy_is_bonded": "Si to 1 Mo and 3 Si", "the_last_copy's_wavenumbers_cm-1": "174 262 336 504 515 2054", "structure_Å": "Si 8.86 4.36 0.51; H 9.44 4.48 1.89; Si 7.69 8.19 1.07; H 7.38 7.73 2.47; Si 1.58 7.80 0.51; H 2.16 7.92 1.89; Si 5.78 0.93 0.51; H 6.36 1.05 1.89; Si 1.53 1.33 1.07; H 1.22 0.87 2.47; Si 4.61 4.76 1.07; H 4.30 4.30 2.47"}}, {"copies": 8, "per_nm²": 7.5, "each_further_copy_eV": {"rev-vdW-DF2": -0.27, "r²SCAN+rVV10": -0.15, "optB88-vdW": -0.26, "RPBE": 0.19, "range": "0.46 eV, 211% of their mean size (0.12 eV without RPBE)", "signs": "differ, but only by RPBE's"}, "mean_of_all_copies_eV": {"rev-vdW-DF2": -0.54, "r²SCAN+rVV10": -0.57, "optB88-vdW": -0.4, "RPBE": -0.19}, "in_rev-vdW-DF2": {"copies_by_their_bonds": {"Si to 2 Mo and 3 Si": 2, "Si to 2 Si": 2, "Si to 1 Mo and 1 Si": 2, "Si to 1 Mo and 3 Si": 1, "Si to 1 Mo and 2 Si": 1}, "bonds_to_the_slab_Å": {"Si–Mo": "2.49 to 2.73", "Si–Si": "2.29 to 2.90"}, "to_the_nearest_other_copy_Å": "2.31 to 3.14", "contacts_of_bonding_length_between_copies": {"Si–Si": 4}, "mean_bader_charge_e": -0.01, "work_function_eV": 4.33, "largest_move_of_a_slab_atom_Å": 0.58, "the_last_copy_is_bonded": "Si to 1 Mo and 1 Si", "the_last_copy's_wavenumbers_cm-1": "216 262 379 618 641 2041", "structure_Å": "Si 1.44 8.26 0.54; H 1.93 8.36 1.95; Si 8.16 9.30 1.84; H 8.68 9.95 3.09; Si 8.70 4.29 0.48; H 9.35 4.26 1.84; Si 4.83 2.17 1.08; H 4.74 2.88 2.41; Si 5.57 6.14 1.85; H 4.85 5.76 3.10; Si 2.16 5.51 0.68; H 2.43 5.76 2.12; Si 4.80 10.44 0.90; H 5.33 9.55 1.99; Si 7.69 7.07 1.53; H 8.61 6.39 2.52"}}, {"copies": 10, "per_nm²": 9.4, "each_further_copy_eV": {"rev-vdW-DF2": 0.01, "r²SCAN+rVV10": 0.17, "optB88-vdW": 0.13, "RPBE": 0.35, "range": "0.34 eV, 206% of their mean size (0.16 eV without RPBE)", "signs": "too near zero to tell"}, "mean_of_all_copies_eV": {"rev-vdW-DF2": -0.43, "r²SCAN+rVV10": -0.42, "optB88-vdW": -0.29, "RPBE": -0.08}, "in_rev-vdW-DF2": {"copies_by_their_bonds": {"Si to 1 Si": 3, "Si to 1 Mo and 3 Si": 1, "Si to 2 Mo and 2 Si": 1, "Si to 2 Si": 1, "Si to 1 Mo and 2 Si": 1, "Si to 2 Mo and 3 Si": 1, "Si to 3 Si": 1, "Si to 1 Mo and 1 Si": 1}, "bonds_to_the_slab_Å": {"Si–Mo": "2.51 to 2.66", "Si–Si": "2.31 to 2.89"}, "to_the_nearest_other_copy_Å": "2.32 to 2.99", "contacts_of_bonding_length_between_copies": {"Si–Si": 7}, "mean_bader_charge_e": 0.0, "work_function_eV": 4.46, "largest_move_of_a_slab_atom_Å": 0.44, "the_last_copy_is_bonded": "Si to 1 Mo and 1 Si", "the_last_copy's_wavenumbers_cm-1": "210 307 322 495 577 2108", "structure_Å": "Si 3.48 5.59 1.90; H 4.04 6.03 3.23; Si 4.27 3.46 1.28; H 5.09 2.90 2.42; Si 1.75 8.09 0.61; H 2.88 8.65 1.49; Si 8.70 1.80 1.56; H 7.94 1.66 2.85; Si 0.27 10.32 1.28; H 0.87 9.64 2.49; Si 0.61 2.18 1.83; H 1.08 2.65 3.19; Si 1.17 6.11 1.71; H 0.36 6.09 2.98; Si 5.63 0.93 0.42; H 6.15 0.91 1.82; Si 6.23 8.20 1.33; H 5.47 8.77 2.50; Si 7.66 6.37 1.27; H 8.25 5.73 2.49"}}, {"copies": 12, "per_nm²": 11.2, "each_further_copy_eV": {"rev-vdW-DF2": 0.06, "r²SCAN+rVV10": 0.1, "optB88-vdW": 0.25, "RPBE": 0.48, "range": "0.42 eV, 189% of their mean size (0.19 eV without RPBE)", "signs": "agree"}, "mean_of_all_copies_eV": {"rev-vdW-DF2": -0.34, "r²SCAN+rVV10": -0.34, "optB88-vdW": -0.2, "RPBE": 0.01}, "in_rev-vdW-DF2": {"copies_by_their_bonds": {"Si to 1 Si": 5, "Si to 2 Mo and 3 Si": 3, "Si to 1 Mo and 1 Si": 1, "Si to 3 Si": 1, "Si to 1 Mo and 2 Si": 1, "Si to 1 Mo and 3 Si": 1}, "bonds_to_the_slab_Å": {"Si–Mo": "2.50 to 2.77", "Si–Si": "2.35 to 2.89"}, "to_the_nearest_other_copy_Å": "2.29 to 3.02", "contacts_of_bonding_length_between_copies": {"Si–Si": 10}, "mean_bader_charge_e": -0.01, "work_function_eV": 4.32, "largest_move_of_a_slab_atom_Å": 0.41, "the_last_copy_is_bonded": "Si to 2 Mo and 3 Si", "the_last_copy's_wavenumbers_cm-1": "255 267 307 520 642 2141", "structure_Å": "Si 3.95 5.66 1.93; H 4.31 6.40 3.19; Si 5.19 3.67 1.63; H 6.42 3.60 2.51; Si 4.27 9.50 1.71; H 3.45 9.44 2.96; Si 1.44 7.67 0.44; H 2.08 7.69 1.79; Si 10.25 1.53 1.27; H 9.51 2.06 2.46; Si 0.21 10.05 1.30; H 0.81 9.55 2.58; Si 1.95 4.38 2.06; H 0.84 4.71 3.01; Si 5.92 1.22 0.63; H 7.08 1.69 1.52; Si 3.26 2.44 2.31; H 3.18 1.52 3.49; Si 6.59 9.05 1.89; H 7.14 9.52 3.22; Si 7.45 6.96 1.28; H 8.17 6.31 2.43; Si 8.73 4.37 0.41; H 9.34 4.46 1.76"}}, {"copies": 14, "per_nm²": 13.1, "each_further_copy_eV": {"rev-vdW-DF2": 0.83, "r²SCAN+rVV10": 0.89, "optB88-vdW": 1.02, "RPBE": 1.26, "range": "0.43 eV, 43% of their mean size (0.19 eV without RPBE)", "signs": "agree"}, "mean_of_all_copies_eV": {"rev-vdW-DF2": -0.18, "r²SCAN+rVV10": -0.16, "optB88-vdW": -0.02, "RPBE": 0.19}, "in_rev-vdW-DF2": {"copies_by_their_bonds": {"Si to 1 Si": 6, "Si to 2 Mo and 3 Si": 3, "Si to 1 Mo and 2 Si": 3, "Si to 1 Mo and 1 Si": 1, "Si to 2 Si": 1}, "bonds_to_the_slab_Å": {"Si–Mo": "2.48 to 2.85", "Si–Si": "2.32 to 2.92"}, "to_the_nearest_other_copy_Å": "2.30 to 2.52", "contacts_of_bonding_length_between_copies": {"Si–Si": 14, "H–Si": 1}, "mean_bader_charge_e": -0.01, "work_function_eV": 4.21, "largest_move_of_a_slab_atom_Å": 0.34, "the_last_copy_is_bonded": "Si to 2 Mo and 3 Si", "the_last_copy's_wavenumbers_cm-1": "198 236 299 540 677 1938", "structure_Å": "Si 4.10 5.72 1.93; H 4.60 6.44 3.16; Si 5.23 3.67 1.56; H 6.47 3.57 2.42; Si 4.19 9.33 1.70; H 3.37 9.39 2.95; Si 1.51 7.83 0.44; H 2.22 7.74 1.77; Si 8.39 1.95 1.69; H 7.97 1.96 3.15; Si 0.30 10.36 1.33; H 0.94 9.65 2.50; Si 0.33 2.01 1.83; H 0.56 2.45 3.25; Si 2.12 4.49 2.14; H 1.03 4.86 3.09; Si 5.66 1.07 0.49; H 6.64 1.48 1.63; Si 3.36 2.50 2.35; H 3.35 1.58 3.54; Si 6.51 8.94 1.92; H 7.05 9.41 3.25; Si 7.18 6.78 1.37; H 7.60 5.94 2.56; Si -0.60 6.83 1.16; H -0.40 6.78 2.65; Si 8.74 4.17 0.57; H 9.57 4.72 1.73"}}, {"copies": 15, "per_nm²": 14.1, "each_further_copy_eV": {"rev-vdW-DF2": 1.2, "r²SCAN+rVV10": 1.34, "optB88-vdW": 1.32, "RPBE": 1.63, "range": "0.43 eV, 31% of their mean size (0.14 eV without RPBE)", "signs": "agree"}, "mean_of_all_copies_eV": {"rev-vdW-DF2": -0.09, "r²SCAN+rVV10": -0.06, "optB88-vdW": 0.07, "RPBE": 0.29}, "in_rev-vdW-DF2": {"copies_by_their_bonds": {"Si to 1 Si": 5, "Si to 2 Si": 3, "Si to 1 Mo and 1 Si": 2, "Si to 1 Mo and 3 Si": 2, "Si to 2 Mo and 3 Si": 2, "Si to 1 Mo and 2 Si": 1}, "bonds_to_the_slab_Å": {"Si–Mo": "2.50 to 2.79", "Si–Si": "2.32 to 2.91"}, "to_the_nearest_other_copy_Å": "2.30 to 2.71", "contacts_of_bonding_length_between_copies": {"Si–Si": 16, "H–Si": 1}, "mean_bader_charge_e": -0.01, "work_function_eV": 4.24, "largest_move_of_a_slab_atom_Å": 0.65, "the_last_copy_is_bonded": "Si to 2 Mo and 3 Si", "the_last_copy's_wavenumbers_cm-1": "195 240 289 532 700 1989", "structure_Å": "Si 4.33 5.51 1.95; H 4.99 6.19 3.12; Si 5.31 3.45 1.50; H 6.57 3.34 2.32; Si 4.03 8.73 1.76; H 3.56 8.17 3.08; Si 1.74 7.37 0.72; H 1.98 6.38 1.85; Si 8.43 1.92 1.61; H 7.76 1.68 2.93; Si 1.49 9.57 1.36; H 2.81 10.05 2.13; Si 0.33 2.11 2.05; H 0.29 2.81 3.39; Si 2.26 4.48 2.24; H 1.25 4.86 3.29; Si 5.58 1.01 0.36; H 6.14 1.02 1.74; Si 3.36 2.40 2.36; H 3.45 1.47 3.54; Si 6.40 8.87 1.93; H 6.84 9.34 3.29; Si 7.20 6.76 1.37; H 7.57 5.87 2.55; Si -0.49 10.14 2.37; H -1.04 9.51 3.62; Si -0.69 7.04 1.05; H -0.52 6.76 2.51; Si 8.77 4.25 0.55; H 9.60 4.69 1.74"}}], "denser_layers": "With 16 copies PET-MAD's relaxations left no such layer: a copy broke up (59 starts); a copy rose out of contact with the slab (5 starts). DFT didn't try that count. So the last row is where the search ended, and a real layer may saturate before or after it.", "whether_the_methods_agree_on_further_copies": {"margin_eV": 0.05, "on_each_member's_sign": {"agree": 5, "disagree": 1, "too_close_to_tell": 2}, "on_each_pair's_order": {"agree": 26, "disagree": 2}}, "run_times": ["a search for a fragment's layers with the learned potential PET-MAD (96 atoms): 3,149 s on 16 vCPUs (AMD EPYC).", "anneals by molecular dynamics, and relaxations with a learned potential, and not DFT, 8 runs (62 to 90 atoms): 87 to 136 s each on one shared H100.", "relaxations with a learned potential, and not DFT, 8 runs (62 to 90 atoms): 1 to 2 s each on one shared H100.", "rev-vdW-DF2 relaxation of a slab in our DFT code, 30 runs (60 to 90 atoms): 22 to 252 s each on 16 vCPUs (AMD EPYC, Intel Xeon).", "rev-vdW-DF2 single point on a slab in our DFT code, with a search for lower electronic states, 10 runs (60 to 90 atoms): 21 to 463 s each on 16 vCPUs (AMD EPYC, Intel Xeon).", "r²SCAN+rVV10 single point on a slab in our DFT code, with a search for lower electronic states, 9 runs (60 to 90 atoms): 64 to 177 s each on 16 vCPUs (AMD EPYC, Intel Xeon).", "optB88-vdW single point on a slab in our DFT code, with a search for lower electronic states, 9 runs (60 to 90 atoms): 23 to 68 s each on 16 vCPUs (AMD EPYC, Intel Xeon).", "RPBE single point on a slab in our DFT code, with a search for lower electronic states, 9 runs (60 to 90 atoms): 18 to 53 s each on 16 vCPUs (AMD EPYC, Intel Xeon).", "rev-vdW-DF2 force constants of an adsorbate by finite differences in our DFT code, 8 runs (62 to 90 atoms): 82 to 329 s each on 16 vCPUs (AMD EPYC, Intel Xeon)."]}